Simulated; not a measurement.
{"formula": "Li3MnV(P2O7)2", "space_group": "P1", "property": "effective masses", "method": {"name": "r²SCAN+U without spin–orbit coupling or phonons, as the bare bands' conductivity masses, averaged over each edge's carriers at 300 K", "program": "The DFT code and BoltzTraP2 26.3.1"}, "notes": ["A carrier's mass is the harmonic mean over directions.", "The distance to the next band is the least at one k-point, among the states within 0.1 eV of the edge.", "A density-of-states mass is that of one band with both spins which would hold as many carriers.", "The moments are held in their order, which a real crystal may have lost at 300 K. Another order, even of nearly the same energy, can halve or double a heavy mass.", "Values are capped at 50 mₑ. A heavier mass is only rough, and the interpolation's noise can make it far too light.", "These masses can depend strongly on the U, and with the same U two codes differed by a quarter in one of our tests. Real carriers in such a crystal may hop as small polarons, which are left out.", "Coordinates of k are in the reciprocal axes of the conventional cell.", "The remaining notes are on the crystal's structure and ground state.", "In our tests on oxides, the gap in r²SCAN with a U missed measured ones by 0.5 eV on average, and was about as often too wide as too narrow.", "r²SCAN+U can choose the wrong magnetic order, or give one to a crystal that really has none."], "caution": "Some of these results are doubtful; see the notes after them.", "structure": {"cell": {"a": 4.972, "b": 7.026, "c": 8.226, "alpha": 89.25, "beta": 89.84, "gamma": 70.79}, "sites": [["Li", "1a", 0, 0, 0], ["Li", "1a", 0.1054, 0.5652, 0.6891], ["Li", "1a", 0.4577, 0.2455, 0.1962], ["Mn", "1a", 0.477, 0.1735, 0.8209], ["V", "1a", 0.0635, 0.6277, 0.3412], ["P", "1a", 0.0607, 0.9834, 0.6166], ["P", "1a", 0.4815, 0.816, 0.1348], ["P", "1a", 0.6777, 0.3819, 0.5149], ["P", "1a", 0.8825, 0.4285, 0.022], ["O", "1a", 0.0512, 0.4247, 0.1786], ["O", "1a", 0.0708, 0.4074, 0.875], ["O", "1a", 0.1163, 0.7842, 0.5286], ["O", "1a", 0.1967, 0.7836, 0.1702], ["O", "1a", 0.3224, 0.0411, 0.6373], ["O", "1a", 0.4061, 0.0159, 0.0412], ["O", "1a", 0.4784, 0.4312, 0.3682], ["O", "1a", 0.5203, 0.4137, 0.6749], ["O", "1a", 0.6468, 0.648, 0.0061], ["O", "1a", 0.6671, 0.8078, 0.2798], ["O", "1a", 0.7303, 0.2727, 0.0321], ["O", "1a", 0.8435, 0.1449, 0.4957], ["O", "1a", 0.9044, 0.4852, 0.5095], ["O", "1a", 0.9076, 0.9767, 0.7773]], "relaxed_in": "r²SCAN+U (U = 1.7 eV on Mn and 1 eV on V)", "starting_structure": "a calculated one from the Materials Project"}, "values": {"electron_mass_mₑ": "over 50", "electron_masses_by_direction_mₑ": {"at 9° from [011]": "over 50", "at 11° from [11−1]": "over 50", "at 22° from [1−10]": "over 50"}, "electron_density_of_states_mass_mₑ": 20, "effective_density_of_conduction_states_at_300_K_per_cm3": 2.3e+21, "conduction_bottom_at": "zone-boundary point k = (0.5, 0.5, 0)", "distance_to_the_next_conduction_band_of_its_spin_eV": 1.82, "distance_to_the_conduction_bottom_of_the_other_spin_eV": 1.28, "hole_mass_mₑ": 9.1, "hole_masses_by_direction_mₑ": {"at 12° from a": 3.9, "at 12° from [1−1−1]": 18, "at 27° from [1−11]": "over 50"}, "hole_density_of_states_mass_mₑ": 5.2, "effective_density_of_valence_states_at_300_K_per_cm3": 3e+20, "valence_top_at": "zone-boundary point k = (0.5, 0, −0.5)", "distance_to_the_next_valence_band_of_its_spin_eV": 0.1, "distance_to_the_valence_top_of_the_other_spin_eV": 1.59}, "ground_state": {"method": "r²SCAN+U", "program": "dft", "energy_above_hull_meV_per_atom": 13, "magnetic_order": "ferromagnetic", "kind_of_order_is_decided_in_this_method": false}, "notes_on_the_results": {"notes": ["Electrons, whose edge lies at the zone-boundary point k = (0.5, 0.5, 0): 130 mₑ at 9° from [011], 340 at 11° from [11−1] and 840 at 22° from [1−10], with a harmonic mean of 250. Their density-of-states mass, that of one band with both spins which would hold as many carriers as all their valleys do, is 20.4 mₑ. At the edge's own wavevector, the next band of its spin lies 1.93 eV higher. Among the states within 0.1 eV of the edge, that vertical distance falls to about 1.82 eV. The other spin's edge lies about 1.28 eV higher.", "Holes, whose edge lies at the zone-boundary point k = (0.5, 0, −0.5): 3.90 mₑ at 12° from a, 18.4 at 12° from [1−1−1] and 53 at 27° from [1−11], with a harmonic mean of 9.11. Their density-of-states mass, that of one band with both spins which would hold as many carriers as all their valleys do, is 5.22 mₑ. At the edge's own wavevector, the next band of its spin lies 0.20 eV lower. Among the states within 0.1 eV of the edge, that vertical distance falls to about 0.10 eV. The other spin's edge lies about 1.59 eV lower.", "The gap of these bands, 1.72 eV, is well under HSE06's, 3.30, but HSE06 can overstate the gaps of such compounds, so either may be the nearer.", "The remaining notes are on the crystal's structure and ground state.", "The magnetic order is undecided, since the lowest states are too close to rank with confidence.", "The gap depends on the order: in r²SCAN+U and on the same k-points, another state, with opposed spins and no net moment, has a gap that is 0.11 eV wider."], "on_the_method": {"known_error": "We have no test on magnets or on bands as narrow as its electrons' and holes', whose masses depend strongly on the functional and the U, and whose real carriers often hop as small polarons."}}, "run_times": {"this_property": ["r²SCAN+U single point with band energies, 5 runs (23 atoms, 192 k-points, spin-polarised): from 83 s (bands at 106 k-points) to 2.2 min (bands at 320 k-points) on 16 vCPUs (Intel Xeon), summing to 8.6 min.", "BoltzTraP2, band interpolation and Boltzmann transport (23 atoms, 5 bands, 367 irreducible k-points): 3 s on 4 vCPUs (AMD EPYC).", "Together these used 2.3 vCPU-hours."]}}